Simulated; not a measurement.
{"formula": "CsPbBr3", "space_group": "Pnma", "property": "the elastic constants, and the bulk, shear and Young's moduli", "method": {"name": "small strains, starting from the crystal as relaxed in optB88-vdW", "program": "VASP 6.6.1", "run_in": "optB88-vdW", "as_run": ["VASP strained the relaxed crystal, in optB88-vdW."], "by_quantity": ["bulk modulus: optB88-vdW, Hill's mean"], "in_general": "The cell is strained slightly along each independent direction, its atoms are relaxed, and the elastic constants are read from the stresses, in the ground state's own method and magnetic order. The moduli are Hill's means for a dense polycrystal at 0 K. They say how a perfect crystal gives at first, and nothing of when it yields or breaks. Our DFT code, VASP or ABINIT gives the forces and stresses, and our own scripts fit the constants to them. Outside our DFT code they also relax the atoms, and they correct VASP's stress for its cutoff."}, "notes": ["VASP strained the relaxed crystal, in optB88-vdW."], "caution": "Some of these results are doubtful; see the notes after them.", "structure": {"cell": {"a": 8.544, "b": 11.813, "c": 7.859}, "sites": [["Cs", "4c", 0.0797, 0.25, 0.4698], ["Pb", "4a", 0, 0, 0], ["Br", "4c", 0.4945, 0.25, 0.5757], ["Br", "8d", 0.1924, 0.5388, 0.6824]], "relaxed_in": "optB88-vdW", "starting_structure": "a measured one from the Crystallography Open Database"}, "values": {"bulk_modulus_in_GPa": 18, "shear_modulus_in_GPa": 7, "Young's_modulus_in_GPa": 17}, "notes_on_the_results": {"notes": ["Elastic constants in GPa (atoms relaxed under strains of about 1%, x along a and y in the plane of a and b): C₁₁ = 31.4, C₁₂ = 13.6, C₁₃ = 17.5, C₂₂ = 38.2, C₂₃ = 13.7, C₃₃ = 16.4, C₄₄ = 5.9, C₅₅ = 11.7, C₆₆ = 7.5.", "A polycrystal, by Hill's mean: bulk modulus 17.8 GPa, shear modulus 6.5 GPa, Young's modulus 17.5 GPa, Poisson's ratio 0.34. The crystal is so anisotropic that the mean is only a rough guide, since Reuss's and Voigt's bounds put the shear modulus between 5.3 and 7.8 GPa."]}, "run_times": {"this_calculation": ["The learned potential PET-OMat, finite-difference Hessian to precondition DFT's relaxation, 7 runs (20 atoms): 10 to 12 s each on 4 vCPUs (AMD EPYC), summing to 82 s.", "VASP, optB88-vdW relaxation in a fixed cell for the elastic constants, 7 runs (20 atoms, 24 k-points): from 3.5 min (2 steps) to 8.3 min (3 steps) on 32 vCPUs, summing to 40 min.", "Together these used 22 vCPU-hours."]}}